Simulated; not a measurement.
{"formula": "Y4SnGeN", "space_group": "Cmcm", "property": "electric field gradients and quadrupole couplings", "method": {"name": "r²SCAN", "program": "dft", "known_error": "In our tests on 74 crystals, none a known magnet or with a U, 83 quadrupole couplings lay typically 10% from the measured ones, but small ones can be far off, and in four salts with nearly degenerate d orbitals Fe's Mössbauer splittings were mostly 1.6 to 3 times too large."}, "notes": ["The gradients are for atoms at rest. Vzz is the tensor's principal value of largest size. A coupling is the size of eQVzz/h, for the isotope's tabulated quadrupole moment Q (Stone, IAEA, INDC(NDS)-0833, 2021). A site's number counts its element's sites in the structure's order.", "Spin–orbit coupling is left out, which can move the gradients at and beside Sn. In our tests it moved some heavy elements' by next to nothing, and Bi's in Bi₂Se₃ by over half.", "The gradients are those of the magnetic state, whose order, uneven filling of the orbitals or slight distortion can give a site a gradient or an asymmetry that the structure's symmetry forbids. Where it makes a site's atoms differ, the largest is given. An NQR line leaves out the hyperfine field of that order, which would split it."], "caution": "Some of these results are doubtful; see the notes after them.", "structure": {"cell": {"a": 6.543, "b": 15.678, "c": 6.549}, "sites": [["Y", "4c", 0, 0.0802, 0.25], ["Y", "4c", 0, 0.412, 0.25], ["Y", "8d", 0.25, 0.25, 0], ["Sn", "4c", 0, 0.607, 0.25], ["Ge", "4c", 0, 0.8866, 0.25], ["N", "4c", 0, 0.2484, 0.25]], "relaxed_in": "r²SCAN", "starting_structure": "a calculated one from the Alexandria database"}, "values": {"sites": {"Y1": {"Vzz_1e21_V_per_m2": -5.7, "asymmetry": 0.51}, "Y2": {"Vzz_1e21_V_per_m2": -7.53, "asymmetry": 0.31}, "Y3": {"Vzz_1e21_V_per_m2": -19.7, "asymmetry": 0.17}, "Sn": {"Vzz_1e21_V_per_m2": -6.1, "asymmetry": 0.06}, "Ge": {"Vzz_1e21_V_per_m2": -4.46, "asymmetry": 0.03, "isotope": "73Ge", "quadrupole_coupling_size_MHz": 21.1, "highest_NQR_line_MHz": 3.52}, "N": {"Vzz_1e21_V_per_m2": 3.75, "asymmetry": 0.0, "Vzz_axis": "along b (towards a neighbouring Y)", "isotope": "14N", "quadrupole_coupling_size_MHz": 1.85, "highest_NQR_line_MHz": 1.39}}}, "ground_state": {"method": "r²SCAN", "program": "dft", "energy_above_hull_meV_per_atom": 93, "magnetic_order": "ferromagnetic", "kind_of_order_is_decided_in_this_method": false}, "notes_on_the_results": {"notes": ["By Löwdin's projections, N's p orbital along the axis of Vzz holds 1.34 electrons, and the two across it 1.45 each on average. These counts move charge from anions to cations, so they compare only between sites with like neighbours, and to about 0.03 electron. In our tests an imbalance of under 0.2 electron followed the gradient poorly.", "At Y1, Y2, Y3, Sn and Ge, a coarser mesh of k-points may change the gradient by up to a quarter, or by 0.04 × 10²¹ V/m² where it is small.", "The remaining notes are on the crystal's structure and ground state.", "The magnetic order is undecided, since the lowest states are too close to rank with confidence. DFT often gives a metal weak moments that the real one lacks, so this one's may not be real."]}, "run_times": {"this_property": ["r²SCAN single point with electric field gradients, 2 runs (14 atoms, spin-polarised): 30 s (288 k-points) and 59 s (560 k-points) on 16 vCPUs (AMD EPYC).", "r²SCAN single point (14 atoms, 288 k-points, spin-polarised): 42 s on 16 vCPUs (AMD EPYC).", "Together these used 35 vCPU-minutes."]}}